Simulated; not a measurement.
{"formula": "SrSe", "space_group": "Fm-3m", "property": "quasiparticle band gap", "method": {"name": "G₀W₀ from r²SCAN, without phonons or spin–orbit coupling, but for the values that name the coupling", "program": "dft", "known_error": "In our tests on 44 semiconductors without heavy atoms, none an oxide, G₀W₀ from r²SCAN missed the measured band gap by 0.15 eV on average, and was more often too wide."}, "notes": ["For the gap with spin–orbit coupling, each band edge is moved as the coupling moves it in r²SCAN.", "Excitons absorb light below this gap: by some tens of meV in a covalent semiconductor, by up to several tenths of an eV in an oxide, and by 1 to 4 eV where molecular ions or separate groups, such as NO₂⁻ or VO₄³⁻, hold them.", "The DFT code gives the quasiparticle levels, and our own scripts extrapolate them in plane waves and k-points and interpolate them onto a denser mesh of k-points."], "structure": {"cell": {"a": 6.243}, "sites": [["Sr", "4a", 0, 0, 0], ["Se", "4b", 0.5, 0.5, 0.5]], "relaxed_in": "r²SCAN+rVV10", "starting_structure": "a measured one from the Crystallography Open Database"}, "values": {"band_gap_eV": 4.01, "gap_type": "indirect", "valence_top_at": "Γ", "conduction_bottom_at": "X", "least_direct_gap_eV": 4.65, "least_direct_gap_at": "X", "numerical_error_eV": 0.06, "quasiparticle_weight_at_valence_top": 0.79, "quasiparticle_weight_at_conduction_bottom": 0.82, "gap_between_the_same_states_in_r²SCAN_eV": 2.64, "gap_between_the_same_states_with_bare_exchange_eV": 8.8, "band_gap_with_spin_orbit_eV": 3.88, "least_direct_gap_with_spin_orbit_eV": 4.52}, "measured": ["The measured band gap is 3.81 eV, an indirect gap, at an unstated temperature, from optical properties, on a single crystal, taken here to be of the form with space group Fm-3m (quoted by Haireche et al., Sigma Journal of Engineering and Natural Sciences, 2023).", "The measured least direct gap is 4.47 eV, at an unstated temperature, from optical properties, on a single crystal (quoted by Haireche et al., Sigma Journal of Engineering and Natural Sciences, 2023).", "A measured gap includes the effects of vibrations and of spin–orbit coupling, which usually narrow it, and an optical one is lower again by the exciton's binding. Where the gap is indirect, a value that isn't said to be direct or indirect may be the lowest direct gap.", "Measured: band gap 3.81 eV (NaCl type, single crystal, 2 K, indirect, X conduction band to Gamma valence band).", "Measured: optical gap 3.73 eV (NaCl type, 300 K, absorption edge).", "Measured: smallest direct gap 4.47 eV (NaCl type, single crystal, 2 K, direct gap at X point).", "Measured: smallest direct gap 4.47 eV (NaCl structure, 2 K, at X)."], "ground_state": {"method": "r²SCAN+rVV10", "program": "dft", "energy_above_hull_meV_per_atom": 0, "band_gap_eV": 2.59, "magnetic_order": "none"}, "notes_on_the_results": {"notes": ["G₀W₀ starts from r²SCAN without rVV10, whose gap on this structure is 2.64 eV.", "On 128 k-points, with the screening and the empty bands cut off at 100 eV, G₀W₀'s gap is an unconverged 3.68 eV. Extrapolating the mesh, from 64 and 128 points, changes that by +0.03 eV. Extrapolating the basis, by runs with harder PAW files and cutoffs of up to 600 eV on a coarser mesh, changes it by +0.30 eV. The numerical error is about ±0.06 eV, mostly from the basis."]}, "run_times": {"this_property": ["G₀W₀@r²SCAN quasiparticle energies with their ground state, 6 runs (2 atoms): from 7 s (2×2×2 k-mesh, 151 bands, 100 eV screening cutoff) to 92 s (2×2×2 k-mesh, 2,043 bands, 600 eV screening cutoff) on 4 vCPUs (Intel Xeon), summing to 2.5 min.", "r²SCAN single point, 2 runs (2 atoms): 4 s (5×5×5 k-mesh) and 5 s (9×9×9 k-mesh) on 4 vCPUs (AMD EPYC).", "r²SCAN single point with band energies, 2 runs (2 atoms, 5×5×5 k-mesh): 3 s (bands at 6 k-points) and 5 s (bands at 46 k-points) on 4 vCPUs (AMD EPYC).", "r²SCAN+SOC single point with band energies (2 atoms, 5×5×5 k-mesh, with a search for the band edges over many further k-points): 8 s on 4 vCPUs (Intel Xeon).", "Together these used 12 vCPU-minutes."]}}